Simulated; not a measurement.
{"formula": "BaPtSb", "space_group": "P-6m2", "property": "Bader charges", "method": {"name": "r²SCAN+rVV10, with Bader's analysis of the density", "program": "our DFT code", "known_error": "In our tests on over 100 crystals, our DFT code's and VASP's mean charges of an element differed by 0.01 e in the median, and by about 0.3 e at most, in perchlorates, where our DFT code's match a calculation with all the electrons."}, "notes": ["A Bader charge is not an oxidation state: in a salt it's usually smaller, and in an alloy it also counts how the atoms share the space.", "Our own script averages the atoms' charges, and gives any maximum of the density on a bond between two like atoms of a non-metal or metalloid to those atoms.", "Electrons between the atoms, as in an electride, count as an atom's unless the density has a maximum there.", "The values leave out spin–orbit coupling."], "caution": "The crystal's structure or ground state is in some doubt; see the notes after the results.", "values": {"mean_charges_e": {"Ba": 1.34, "Pt": -1.1, "Sb": -0.24}, "mean_basin_volumes_Å3": {"Ba": 27.2, "Pt": 30.5, "Sb": 30.3}}, "structure": {"cell": {"a": 4.554, "c": 4.896}, "sites": [["Ba", "1a", 0, 0, 0], ["Pt", "1d", "1/3", "2/3", 0.5], ["Sb", "1f", "2/3", "1/3", 0.5]], "relaxed_in": "r²SCAN+rVV10", "starting_structure": "a calculated one from the Materials Project"}, "ground_state": {"method": "r²SCAN+rVV10", "program": "our DFT code", "energy_above_hull_meV_per_atom": 0, "magnetic_order": "none"}, "notes_on_the_results": {"notes": ["The remaining notes are on the crystal's structure and ground state.", "Only estimates put some other structures of this formula higher, so one may still be lower. They rest partly on a stored DFT result in our DFT code's r²SCAN, shifted by a fit to the scale of our DFT code's r²SCAN+rVV10, and partly on a structure that a learned potential relaxed, and DFT didn't."]}, "run_times": {"this_property": ["Our DFT code, r²SCAN+rVV10 single point with Bader charges (3 atoms, 3,150 k-points): 33 s on 4 vCPUs (Intel Xeon)."]}}